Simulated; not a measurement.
{"reaction": "SnCl3(NMe2) → SnHCl3 + MeN=CH2", "what": "β-Hydride elimination from NMe2 in trichloro(dimethylamido)tin, in the gas", "ligands": {"NMe2": "dimethylamido"}, "about": "Each species is calculated as one uncharged molecule in vacuum, in its lowest form found, whatever its form in a real solid, liquid or vapour. Molecules are chosen to fill series, and some have never been made.", "series": ["β-Hydride elimination from NMe2 in MCl3(NMe2), in the gas", "β-Hydride elimination from X in SnCl3X, in the gas", "β-Hydride elimination from NMe2 in Sn(NMe2)Z3, in the gas"], "method": {"program": "The DFT code, in Gaussian basis sets, with all electrons and scalar relativity (X2C).", "structures": "Shapes, conformers and spins were searched with the learned potential OrbMol-v2. The lowest few of each spin were then relaxed in PBE0-D3(BJ), which also gave the harmonic vibrations. That used x2c-TZVPPall on C and H, and the energies' basis on other atoms.", "energies": "Single points on those structures, each with a search for lower electronic states, in x2c-TZVPPall (quadruple zeta from K on) with added diffuse functions, and with no counterpoise correction. Open shells are unrestricted, and so is a singlet where that lowers it. Each species has the spin that is lowest in ωB97M-V, which is the main method. ωB97M(2) is a double hybrid.", "CCSD(T)": "On restricted Hartree–Fock orbitals, in x2c-TZVPPall, plus MP2's change on going to x2c-QZVPPall with added diffuse functions. Hf to Hg instead have cc-pwCVTZ-PP and cc-pwCVQZ-PP, with core potentials. The valence is correlated, with any shells just under it, and the rest is frozen. It isn't extrapolated to a complete basis.", "thermal_terms": "An ideal gas at 1 bar, of rigid rotors with PBE0-D3(BJ)'s unscaled harmonic vibrations. The entropy of modes under about 100 cm⁻¹ is damped by Grimme's formula. Only one conformer counts, so entropies and free energies of floppy molecules are rough. All the methods share these terms, and the spin–orbit shift.", "charges_and_bond_orders": "Intrinsic charges and spin populations come from the DFT code's own form of intrinsic atomic orbitals, and bond orders are Wiberg–Mayer indices in similar orbitals.", "spin_orbit_coupling": "Its shift is that of self-consistent two-component PBE0, in a triple-zeta basis with spin–orbit core potentials on heavy atoms. A light degenerate radical has its first-order lowering instead, and a free F, Cl or Br atom has its hydride's shift plus that lowering (an atom's from the DFT code's built-in PBE atom)."}, "check_against_measurements": "This kind of step is unchecked, as the check had no such case. On 16 measured enthalpies of reductive elimination (of H2, CH4, SiH4 or a halogen, mostly from groups 13 and 14), ωB97M-V is off by a mean of 11 kJ/mol (3.7%), and passes the marks that were set beforehand.", "check_of_the_search": "Of 139 random reactions that were searched again, with 2.5 times the effort and other random starts, 0 of 263 species and 2 of 32 saddles came out over 4 kJ/mol lower. The largest fall in a barrier was 41 kJ/mol (13%). The reaction enthalpies moved by a mean of 0.1 kJ/mol (0.04%). That leaves out 1 whose repeat hadn't ended.", "products_less_reactants": {"enthalpy_at_298_K_kJ_per_mol": {"ωB97M-V": 96.8, "PBE0-D3(BJ)": 106.9, "r²SCAN-D4": 102.4, "ωB97M(2)": 101.8, "CCSD(T)": 99.1}, "agreement": "The 5 values agree on its sign. They span 10 kJ/mol, or 10% of ωB97M-V's.", "its_parts_kJ_per_mol": {"ωB97M-V electronic energy": 114.8, "spin–orbit shift": -0.1, "PBE0-D3(BJ) zero-point energy": -17.8, "heating to 298 K": -0.1}, "PBE0-D3(BJ)_entropy_at_298_K_J_per_mol_K": 162, "ωB97M-V_Gibbs_energy_at_1_bar_kJ_per_mol": {"298 K": 49, "500 K": 14, "700 K": -21}, "D3(BJ)_dispersion's_part_of_PBE0's_value_kJ_per_mol": 14.5}, "barrier": {"path": "One step, in the reactant's spin, in which a hydrogen moves from the ligand's β carbon to the centre, through a four-membered ring. No other mechanism was searched, and one may be faster.", "search": "It's the lowest found in 16 tries with the learned potential OrbMol-v2, refined in PBE0-D3(BJ). It was followed downhill to both sides in PBE0-D3(BJ) too.", "check_against_measurements": "This reaction counts as unchecked, as the check had too few cases like it. A check on 9 measured activation energies (of β-hydride elimination from alkyls of B, Al and Ga, and of the decay of SiH4, Si2H6 and GeH4) missed its marks, as only 5 gave a saddle in PBE0. With ωB97M-V added for such saddles, 9 of the same cases give one, and ωB97M-V is off by a mean of 10 kJ/mol (6.3%), and most on Si2H6, whose saddle lies under its products. Its changes between like molecules are 83% off, and too few are clear for a verdict.", "from_the_separate_reactants_to_the_saddle_without_tunnelling": {"enthalpy_at_298_K_kJ_per_mol": {"ωB97M-V": 246.2, "PBE0-D3(BJ)": 239.1, "r²SCAN-D4": 226.2, "ωB97M(2)": 250.6, "CCSD(T)": 249.9}, "agreement": "The 5 values agree on its sign. They span 24 kJ/mol, or 10% of ωB97M-V's.", "its_parts_kJ_per_mol": {"ωB97M-V electronic energy": 262.7, "spin–orbit shift": 0.1, "PBE0-D3(BJ) zero-point energy": -15.6, "heating to 298 K": -0.9}, "PBE0-D3(BJ)_entropy_at_298_K_J_per_mol_K": -1, "ωB97M-V_Gibbs_energy_at_1_bar_kJ_per_mol": {"298 K": 246, "500 K": 246, "700 K": 246}, "D3(BJ)_dispersion's_part_of_PBE0's_value_kJ_per_mol": -1.5}, "saddle_in_PBE0-D3(BJ)": {"imaginary_wavenumber_cm⁻¹": 944, "breaking": [{"bond": "C–H", "length_Å": 1.744, "order": 0.29}, {"bond": "Sn–N", "length_Å": 2.149, "order": 0.5}], "forming": [{"bond": "Sn–H", "length_Å": 1.92, "order": 0.44}], "moving_hydrogen's_intrinsic_charge_e": -0.19, "centre's_intrinsic_charge_e": 1.28, "atoms_Å": "Sn 0.000 0.000 0.000; Cl 1.111 -0.532 1.978; Cl -2.249 0.049 -0.631; Cl 0.333 2.313 0.139; C 2.748 -0.257 -1.470; N 1.318 -0.375 -1.655; C 0.773 -1.556 -1.876; H 3.279 -0.903 -2.172; H 3.057 -0.515 -0.449; H 3.043 0.775 -1.658; H 0.000 -1.888 -0.348; H -0.245 -1.601 -2.250; H 1.387 -2.438 -2.071"}}, "rates": {"method": "Transition-state theory for this one path, with no tunnelling or recrossing. It's capped where the step or its reverse would outrun the collisions of hard spheres 5 Å across. It's the forward rate alone, in the high-pressure limit, so a small molecule at a reactor's pressure can be far slower, and a surface far faster. The rates aren't checked against measurements, and an error of 10 kJ/mol changes one 8-fold at 300 °C. The methods share their entropies, whose error can be tenfold too, and isn't in the spread.", "200 °C": {"log10_of_the_rate_per_s": {"ωB97M-V": -14.2, "PBE0-D3(BJ)": -13.4, "r²SCAN-D4": -12.0, "ωB97M(2)": -14.7, "CCSD(T)": -14.6}, "spread_across_methods_in_powers_of_ten": 2.7, "in_ωB97M-V": {"set_by": "the saddle", "ΔH_kJ_per_mol": 246, "log10_of_the_prefactor_of_exp(−ΔH/RT)_per_s": 12.9}}, "300 °C": {"log10_of_the_rate_per_s": {"ωB97M-V": -9.4, "PBE0-D3(BJ)": -8.7, "r²SCAN-D4": -7.6, "ωB97M(2)": -9.8, "CCSD(T)": -9.7}, "spread_across_methods_in_powers_of_ten": 2.2, "in_ωB97M-V": {"set_by": "the saddle", "ΔH_kJ_per_mol": 246, "log10_of_the_prefactor_of_exp(−ΔH/RT)_per_s": 13.0}}, "400 °C": {"log10_of_the_rate_per_s": {"ωB97M-V": -6.0, "PBE0-D3(BJ)": -5.4, "r²SCAN-D4": -4.4, "ωB97M(2)": -6.3, "CCSD(T)": -6.3}, "spread_across_methods_in_powers_of_ten": 1.9, "in_ωB97M-V": {"set_by": "the saddle", "ΔH_kJ_per_mol": 246, "log10_of_the_prefactor_of_exp(−ΔH/RT)_per_s": 13.1}}}, "species": [{"species": "SnCl3(NMe2)", "name": "trichloro(dimethylamido)tin", "formula": "C2H6Cl3NSn", "spin": "singlet", "starts_relaxed": {"by the learned potential": 16, "by DFT, until clearly higher": 1}, "in_PBE0-D3(BJ)": {"bonds_to_the_centre": [{"ligand": "Cl", "count": 1, "distances_Å": {"Sn–Cl": 2.319}, "bond_order": 0.8, "relaxed_force_constant_N_per_m": 220, "ligand's_intrinsic_charge_e": -0.37}, {"ligand": "Cl", "count": 2, "distances_Å": {"Sn–Cl": 2.301}, "bond_order": 0.84, "relaxed_force_constant_N_per_m": 240, "ligand's_intrinsic_charge_e": -0.35}, {"ligand": "NMe2", "count": 1, "distances_Å": {"Sn–N": 1.996}, "bond_order": 0.83, "relaxed_force_constant_N_per_m": 269, "ligand's_intrinsic_charge_e": -0.28}], "angles_degrees": {"Cl–Sn–Cl": [107, 110], "Cl–Sn–N": [109, 115]}, "centre's_charge_e": {"intrinsic": 1.35, "Bader": 2.08}, "dipole_moment_D": 2.88, "highest_filled_level_eV": -7.18, "orbital_gap_eV": 4.82, "zero_point_energy_kJ_per_mol": 224.5, "entropy_at_298_K_J_per_mol_K": 442, "strongest_harmonic_infrared_bands_[cm⁻¹,km/mol]": [[383, 62], [395, 68], [976, 79], [1219, 57], [2990, 136]], "atoms_Å": "Sn 0.000 0.000 0.000; Cl 0.609 -0.899 2.049; Cl -2.284 -0.210 -0.187; Cl 0.590 2.224 0.032; C 2.280 -0.670 -1.742; N 0.852 -0.862 -1.586; C 0.417 -2.205 -1.914; H 2.548 -0.842 -2.790; H 2.881 -1.353 -1.126; H 2.560 0.356 -1.497; H -0.663 -2.301 -1.792; H 0.648 -2.405 -2.966; H 0.908 -2.981 -1.311"}}, {"species": "SnHCl3", "name": "trichlorohydridotin", "formula": "HCl3Sn", "spin": "singlet", "starts_relaxed": {"by the learned potential": 16, "by DFT, until clearly higher": 3}, "in_PBE0-D3(BJ)": {"bonds_to_the_centre": [{"ligand": "H", "count": 1, "distances_Å": {"Sn–H": 1.694}, "bond_order": 0.86, "relaxed_force_constant_N_per_m": 234, "ligand's_intrinsic_charge_e": -0.12}, {"ligand": "Cl", "count": 3, "distances_Å": {"Sn–Cl": 2.302}, "bond_order": 0.85, "relaxed_force_constant_N_per_m": 241, "ligand's_intrinsic_charge_e": -0.35}], "angles_degrees": {"Cl–Sn–Cl": [107], "Cl–Sn–H": [112]}, "centre's_charge_e": {"intrinsic": 1.18, "Bader": 1.91}, "dipole_moment_D": 2.01, "highest_filled_level_eV": -9.43, "orbital_gap_eV": 7.14, "zero_point_energy_kJ_per_mol": 27.5, "entropy_at_298_K_J_per_mol_K": 344, "strongest_harmonic_infrared_bands_[cm⁻¹,km/mol]": [[130, 10], [379, 12], [391, 166], [550, 106], [1995, 54]], "atoms_Å": "Sn 0.000 0.000 0.000; H 0.403 -1.642 0.093; Cl 0.072 0.768 -2.169; Cl 1.448 1.296 1.235; Cl -2.123 0.397 0.797"}}, {"species": "MeN=CH2", "name": "N-methylmethanimine", "formula": "C2H5N", "smiles": "C=NC", "spin": "singlet"}], "run_times": ["search over shapes, conformers and spins, with the learned potential OrbMol-v2, 3 runs (5 to 13 atoms): 15 to 39 s each on 4 vCPUs (AMD EPYC).", "PBE0-D3(BJ) relaxations and vibrations, in the DFT code (13 atoms): 165 s on 8 vCPUs (AMD EPYC).", "single points in four functionals, with PBE0's charges and bond orders, in the DFT code, 2 runs (13 atoms): 85 to 135 s each on 8 vCPUs (AMD EPYC).", "PBE0-D3(BJ) relaxations and vibrations, in the DFT code, 2 runs (5 to 8 atoms): 34 to 169 s each on 4 vCPUs (AMD EPYC).", "single points in four functionals, with PBE0's charges and bond orders, in the DFT code, 2 runs (5 to 8 atoms): 23 to 54 s each on 4 vCPUs (AMD EPYC).", "PBE0 single points without and with spin–orbit coupling, in the DFT code, 4 runs (5 to 13 atoms): 4 to 30 s each on 4 vCPUs (AMD EPYC).", "CCSD(T) in a triple-zeta basis, and MP2 in a quadruple-zeta one, in the DFT code, 2 runs (13 atoms): 132 to 194 s each on 16 vCPUs (AMD EPYC).", "CCSD(T) in a triple-zeta basis, and MP2 in a quadruple-zeta one, in the DFT code, 2 runs (5 to 8 atoms): 6 to 21 s each on 8 vCPUs (AMD EPYC).", "search for the saddle point, with the learned potential OrbMol-v2 (13 atoms): 219 s on 4 vCPUs (AMD EPYC).", "PBE0-D3(BJ) saddle search and vibrations, in the DFT code (13 atoms): 487 s on 8 vCPUs (AMD EPYC)."]}